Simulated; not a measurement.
{"material": "amorphous SiO₂/largely crystalline HfO₂ with an oxide layer of 75% Al and 25% Y", "family": "dipole layers between amorphous silica and largely crystalline hafnia", "design": {"dopant": "Al", "codopant": "Y", "share": 25}, "added_cations_1e14_per_cm2": {"Al": 5.44, "Y": 1.81}, "method": "Learned potentials made this structure. NEP89 quenched the two films, and PET-MAD relaxed them, and then, with every mass set to 25 u, melted the middle of the stack at 5000 K, held it at 3200 K for 4.5 ps, cooled it to 1400 K in 9 ps and then to 100 K, and relaxed it. r²SCAN at 500 eV (PAW, Γ point, dipole correction) then relaxed it for up to 12 steps, towards 0.12 eV/Å. Atoms tagged 0 stayed where the potentials put them, and those tagged 2 moved as one body. The undoped stacks' and crystalline oxides' values were calculated beforehand in the DFT code, with the same PAW files. A threshold shift is the vacuum step of a blank, which is the same stack with a layer of HfO₂, less this stack's.", "check_against_measurements": "This method missed its check: for six elements, differences between mean shifts were 0.32 V off, where 0.25 was allowed and predicting no change gives 0.44. That supports a large change's direction, and not its size. The other quantities are unchecked. Measured with Al alone, in other stacks: +40 mV for each 10¹⁴/cm² (Suarez-Segovia et al., IEEE Electron Device Letters), and +0.12 V for 0.56 nm of its oxide (Zheng et al., IEEE Transactions on Electron Devices, 2022). Measured with Y alone, in other stacks: −0.14 V for 0.1 nm of its oxide, and −0.22 V for 0.7 nm (Zheng et al., IEEE Transactions on Electron Devices, 2022).", "limits": "There is no silicon channel, gate metal or fixed charge, and the layer was put at the interface by hand. The potentials have no explicit long-range electrostatics. PET-MAD's energies favour large dipoles more than r²SCAN's do, so it probably exaggerates differences between layers. The slab's free faces can set its gap. The melt's height is fixed by an assumed volume for each oxide, which the added thickness mostly repeats.", "note": "This is one small glass. Its step scatters from glass to glass by 0.6 to 1.2 V, depending on the layer, so only the mean of many is a prediction. A state's shares are as the DFT code divides it among the atoms, and another division would give other shares.", "zero_of_the_shifts": "The blank only adds HfO₂ to HfO₂, which should shift nothing, yet its vacuum step lies 0.26 ± 0.05 V from that of the stack with no layer, for an unknown cause. So the zero of these shifts is unsure by about that much, and those from the blank were mostly more negative than the measured ones. This layer's mean shift is negative from the blank and positive from the stack with no layer, so the calculation doesn't show which way it moves a threshold.", "threshold_shift_of_all_cells_V": {"mean": -0.074, "standard_error": 0.081, "cells": 128, "mean_from_the_stack_with_no_layer": 0.19}, "r2SCAN": {"vacuum_step_hafnia_less_silica_eV": 0.595, "slab_gap_eV": 3.781, "highest_filled_state_shares": {"Si": 0.01, "O": 0.95, "Hf": 0.03, "Al": 0.01, "Y": 0.0}, "lowest_empty_state_shares": {"Si": 0.28, "O": 0.72, "Hf": 0.0, "Al": 0.0, "Y": 0.0}, "threshold_shift_V": -1.556, "largest_force_left_eV_per_angstrom": 0.095, "dopants": {"Al": {"effective_coordination_number": 4.28, "oxygen_bond_angstrom": 1.801, "share_of_its_oxygens_on_Si": 0.44, "share_of_its_oxygens_on_Hf": 0.56}, "Y": {"effective_coordination_number": 5.72, "oxygen_bond_angstrom": 2.304, "share_of_its_oxygens_on_Si": 0.46, "share_of_its_oxygens_on_Hf": 0.62}}, "Si_O_Si_bridges": 40, "oxygens_on_one_Si": 15, "O_O_bonds": 0}, "structure_from_the_learned_potentials": {"cell_angstrom": [10.5, 10.5, 29.0], "elements": "Si O Si O O Si Si O Si O O O O Si O Si O O O O Si O Si O O Si Si Si O O O O Si O O Si O O O Si O O O Si O Si O O O O O O O Si Si O O O O O O O Si Si Si O Si O O Si O O Hf Hf Hf Hf Hf O O O Hf Hf O Hf Hf O O O O O O Hf O O O O O O Hf Hf O Hf O O O O O O Hf O O O Hf O Hf O Hf Hf O O O O O Hf O Hf O O O O O Hf Hf O Hf Hf O O O O O O O O O O O O Al O Al O Al Y O Y O Al O O O Al Al O", "tags": "11110010100100000000010111100001010100101010001010110011000111111111001122212222211122112112121211111212111212122212112122121212122112212111212211111111111111111111", "positions_angstrom": [[7.839, 5.122, 9.051], [4.149, 1.572, 12.853], [0.962, 0.633, 12.684], [2.388, 6.641, 15.095], [0.617, 8.298, 5.92], [5.634, 7.336, 8.601], [4.237, 1.86, 14.476], [6.863, 6.361, 9.05], [7.996, 9.29, 14.189], [8.092, 10.269, 7.996], [0.619, 5.64, 6.056], [5.026, 7.807, 10.011], [3.835, 1.949, 5.43], [0.667, 4.243, 6.886], [4.625, 6.351, 7.775], [8.202, 0.136, 6.402], [4.425, 3.103, 7.671], [7.179, 9.641, 5.59], [0.771, 4.534, 8.484], [8.822, 2.155, 8.631], [4.677, 1.736, 8.51], [2.836, 2.237, 15.202], [8.435, 2.931, 7.264], [2.897, 8.951, 9.226], [7.896, 4.327, 10.428], [1.197, 7.398, 11.488], [3.636, 0.968, 11.416], [1.352, 7.004, 6.516], [7.817, 1.752, 6.279], [5.42, 7.312, 5.428], [9.778, 3.491, 6.564], [0.535, 8.452, 10.349], [3.579, 0.453, 6.073], [8.163, 2.564, 12.362], [2.006, 3.444, 6.453], [3.781, 8.633, 10.596], [9.753, 10.49, 5.922], [1.272, 7.04, 8.15], [2.785, 7.748, 11.539], [5.799, 8.831, 5.995], [4.312, 9.97, 11.279], [2.869, 7.014, 5.968], [2.038, 0.724, 11.422], [7.788, 0.97, 9.045], [6.238, 1.427, 8.834], [0.658, 9.84, 6.418], [8.816, 5.137, 12.824], [2.009, 0.063, 5.863], [9.271, 5.97, 8.88], [0.725, 9.852, 8.027], [7.902, 0.587, 10.588], [7.701, 0.122, 13.245], [3.978, 0.544, 7.651], [3.627, 3.347, 6.276], [2.502, 5.014, 14.925], [9.987, 0.455, 12.003], [5.976, 8.555, 7.588], [4.214, 4.76, 5.677], [7.401, 4.099, 7.787], [3.332, 4.552, 13.632], [8.29, 8.01, 13.289], [4.011, 1.776, 10.026], [7.782, 4.15, 12.07], [0.331, 5.875, 9.179], [8.462, 0.97, 12.081], [1.001, 4.261, 15.208], [1.343, 8.761, 9.016], [6.275, 4.456, 12.522], [4.566, 9.791, 5.512], [4.319, 6.324, 6.172], [1.384, 9.915, 13.663], [0.955, 6.01, 10.625], [6.843, 4.454, 22.04], [9.43, 2.7, 23.138], [4.18, 9.703, 23.131], [7.396, 2.92, 15.631], [9.433, 9.7, 23.136], [8.284, 0.954, 23.564], [5.434, 6.201, 21.555], [2.712, 6.203, 21.751], [1.596, 4.454, 22.042], [5.06, 6.356, 19.439], [4.215, 4.353, 19.245], [0.268, 2.769, 19.39], [9.43, 6.199, 23.138], [5.474, 4.456, 23.515], [4.181, 8.12, 19.667], [1.444, 4.566, 19.922], [0.224, 7.956, 23.504], [3.248, 6.526, 18.147], [5.353, 6.05, 14.8], [1.597, 7.954, 22.034], [2.983, 10.052, 18.918], [8.282, 4.454, 23.566], [5.932, 6.724, 17.668], [0.223, 4.449, 23.512], [9.465, 4.429, 19.798], [1.807, 2.706, 18.044], [4.337, 6.827, 16.275], [2.536, 4.555, 18.139], [6.437, 1.005, 19.978], [6.846, 7.948, 22.036], [6.714, 4.531, 19.83], [2.71, 2.706, 21.754], [1.41, 7.828, 19.819], [4.502, 1.401, 18.359], [9.344, 8.008, 19.733], [0.185, 2.696, 21.556], [5.572, 2.749, 19.299], [7.964, 6.199, 21.744], [1.082, 8.907, 17.53], [5.431, 2.712, 21.555], [6.847, 0.953, 22.036], [2.709, 9.704, 21.743], [0.177, 9.488, 19.298], [5.473, 0.955, 23.503], [9.339, 0.699, 16.539], [4.977, 10.03, 19.425], [8.284, 7.946, 23.564], [3.412, 4.747, 16.29], [7.959, 2.705, 21.75], [3.033, 7.957, 23.561], [0.751, 0.883, 19.835], [4.18, 2.705, 23.141], [6.666, 7.849, 19.944], [1.594, 0.953, 22.037], [3.569, 8.668, 16.651], [3.033, 0.952, 23.562], [8.656, 6.315, 18.138], [0.182, 9.704, 21.551], [5.474, 7.954, 23.507], [7.726, 8.129, 18.355], [8.131, 4.35, 18.318], [3.033, 4.457, 23.572], [4.182, 6.204, 23.14], [10.382, 6.235, 19.456], [5.432, 9.699, 21.548], [6.738, 9.043, 15.185], [0.779, 1.018, 16.2], [9.26, 2.462, 18.104], [0.189, 6.199, 21.557], [9.276, 2.281, 15.222], [0.224, 0.948, 23.51], [7.956, 9.701, 21.754], [8.992, 9.862, 18.106], [7.283, 1.031, 16.241], [9.304, 9.647, 15.187], [9.956, 6.693, 15.148], [2.727, 8.31, 18.422], [4.669, 0.604, 15.452], [10.182, 5.265, 16.087], [0.428, 7.288, 12.848], [0.945, 2.394, 15.018], [0.972, 8.439, 15.168], [5.467, 3.019, 14.652], [2.811, 0.72, 17.064], [0.607, 5.462, 17.622], [9.344, 6.662, 13.471], [8.567, 4.499, 16.264], [0.909, 2.076, 13.354], [6.583, 3.249, 17.528], [6.036, 10.258, 16.191], [5.101, 4.673, 13.776], [6.127, 9.538, 17.829]]}, "structure_after_r2SCAN": {"cell_angstrom": [10.5, 10.5, 29.0], "elements": "Si O Si O O Si Si O Si O O O O Si O Si O O O O Si O Si O O Si Si Si O O O O Si O O Si O O O Si O O O Si O Si O O O O O O O Si Si O O O O O O O Si Si Si O Si O O Si O O Hf Hf Hf Hf Hf O O O Hf Hf O Hf Hf O O O O O O Hf O O O O O O Hf Hf O Hf O O O O O O Hf O O O Hf O Hf O Hf Hf O O O O O Hf O Hf O O O O O Hf Hf O Hf Hf O O O O O O O O O O O O Al O Al O Al Y O Y O Al O O O Al Al O", "tags": "11110010100100000000010111100001010100101010001010110011000111111111001122212222211122112112121211111212111212122212112122121212122112212111212211111111111111111111", "positions_angstrom": [[7.876, 5.158, 8.998], [4.123, 1.62, 12.708], [0.972, 0.668, 12.536], [2.414, 6.72, 14.842], [0.617, 8.298, 5.92], [5.634, 7.336, 8.601], [4.24, 1.966, 14.309], [6.863, 6.361, 9.05], [7.996, 9.319, 14.06], [8.092, 10.269, 7.996], [0.619, 5.64, 6.056], [5.044, 7.799, 10.013], [3.835, 1.949, 5.43], [0.667, 4.243, 6.886], [4.625, 6.351, 7.775], [8.202, 0.136, 6.402], [4.425, 3.103, 7.671], [7.179, 9.641, 5.59], [0.771, 4.534, 8.484], [8.822, 2.155, 8.631], [4.677, 1.736, 8.51], [2.837, 2.353, 15.002], [8.435, 2.931, 7.264], [2.921, 8.911, 9.165], [8.065, 4.35, 10.348], [1.2, 7.413, 11.451], [3.601, 0.975, 11.321], [1.352, 7.004, 6.516], [7.817, 1.752, 6.279], [5.42, 7.312, 5.428], [9.778, 3.491, 6.564], [0.541, 8.476, 10.329], [3.579, 0.453, 6.073], [8.162, 2.601, 12.295], [2.006, 3.444, 6.453], [3.789, 8.63, 10.56], [9.753, 10.49, 5.922], [1.272, 7.04, 8.15], [2.79, 7.742, 11.487], [5.799, 8.831, 5.995], [4.308, 9.995, 11.188], [2.869, 7.014, 5.968], [2.013, 0.69, 11.239], [7.788, 0.97, 9.045], [6.238, 1.427, 8.834], [0.658, 9.84, 6.418], [8.816, 5.171, 12.771], [2.009, 0.063, 5.863], [9.286, 6.027, 8.755], [0.725, 9.852, 8.027], [7.879, 0.573, 10.57], [7.661, 0.171, 13.165], [3.978, 0.544, 7.651], [3.627, 3.347, 6.276], [2.53, 5.095, 14.675], [9.97, 0.476, 11.927], [5.976, 8.555, 7.588], [4.214, 4.76, 5.677], [7.401, 4.099, 7.787], [3.343, 4.635, 13.366], [8.266, 8.064, 13.113], [3.99, 1.826, 9.98], [7.823, 4.187, 11.968], [0.326, 5.885, 9.152], [8.458, 1.003, 12.034], [1.018, 4.363, 14.951], [1.357, 8.775, 9.013], [6.289, 4.504, 12.287], [4.566, 9.791, 5.512], [4.319, 6.324, 6.172], [1.428, 9.968, 13.499], [0.92, 6.021, 10.605], [6.867, 4.572, 21.754], [9.454, 2.819, 22.853], [4.204, 9.821, 22.846], [7.434, 3.015, 15.368], [9.456, 9.818, 22.85], [8.307, 1.072, 23.278], [5.458, 6.32, 21.27], [2.736, 6.321, 21.465], [1.62, 4.572, 21.757], [5.102, 6.452, 19.164], [4.245, 4.454, 18.977], [0.286, 2.88, 19.105], [9.453, 6.317, 22.852], [5.498, 4.574, 23.229], [4.229, 8.224, 19.374], [1.47, 4.678, 19.638], [0.247, 8.074, 23.219], [3.293, 6.62, 17.865], [5.382, 6.147, 14.51], [1.62, 8.072, 21.749], [2.986, 10.139, 18.663], [8.306, 4.572, 23.281], [5.977, 6.801, 17.386], [0.247, 4.567, 23.227], [9.486, 4.533, 19.506], [1.804, 2.824, 17.745], [4.388, 6.934, 16.004], [2.576, 4.653, 17.88], [6.472, 1.122, 19.692], [6.869, 8.067, 21.751], [6.733, 4.652, 19.544], [2.733, 2.824, 21.469], [1.452, 7.922, 19.542], [4.478, 1.528, 18.142], [9.385, 8.116, 19.454], [0.209, 2.814, 21.271], [5.599, 2.851, 19.032], [7.988, 6.318, 21.459], [1.124, 8.984, 17.267], [5.454, 2.83, 21.27], [6.87, 1.072, 21.751], [2.733, 9.822, 21.458], [0.229, 9.595, 19.037], [5.496, 1.073, 23.218], [9.359, 0.807, 16.328], [4.986, 10.144, 19.176], [8.307, 8.064, 23.278], [3.46, 4.83, 16.02], [7.983, 2.823, 21.464], [3.057, 8.075, 23.276], [0.778, 1.001, 19.533], [4.204, 2.823, 22.855], [6.713, 7.931, 19.658], [1.618, 1.071, 21.751], [3.627, 8.761, 16.39], [3.057, 1.07, 23.277], [8.694, 6.42, 17.862], [0.206, 9.823, 21.265], [5.498, 8.072, 23.222], [7.777, 8.237, 18.088], [8.142, 4.477, 18.049], [3.056, 4.575, 23.286], [4.205, 6.322, 22.855], [10.412, 6.344, 19.19], [5.456, 9.817, 21.262], [6.741, 9.065, 15.054], [0.785, 1.09, 15.95], [9.276, 2.549, 17.82], [0.213, 6.317, 21.272], [9.341, 2.38, 14.966], [0.247, 1.067, 23.225], [7.98, 9.819, 21.469], [9.039, 9.98, 17.869], [7.319, 1.118, 15.945], [9.313, 9.691, 15.007], [9.93, 6.805, 15.027], [2.776, 8.398, 18.156], [4.685, 0.709, 15.265], [10.223, 5.341, 15.87], [0.405, 7.336, 12.784], [0.902, 2.492, 14.791], [0.996, 8.502, 15.02], [5.476, 3.114, 14.422], [2.799, 0.827, 16.84], [0.661, 5.572, 17.363], [9.311, 6.728, 13.377], [8.603, 4.581, 16.001], [0.973, 2.143, 13.125], [6.618, 3.328, 17.244], [6.05, 10.354, 15.981], [5.104, 4.756, 13.532], [6.163, 9.666, 17.612]]}, "run_times": ["melt and quench of 2 cells with the learned potential PET-MAD, 64 runs (164 atoms): 2,008 to 5,995 s each on 4 vCPUs (AMD EPYC, Intel Xeon).", "r²SCAN relaxation, 128 runs (164 atoms): 88 to 833 s each on 16 vCPUs (AMD EPYC, Intel Xeon).", "HSE06 single point, 4 runs (164 atoms): 411 to 614 s each on 16 vCPUs (AMD EPYC)."]}